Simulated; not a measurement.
{"title": "GeH₂ leaving (*Ge)₂GeH₂, on Ge(111), with one H on each top Ge atom (after 1 H₂)", "sort": "desorption of a product", "process": "chemical etching, by neutral molecules or atoms in a vacuum, with no ions, light or solvent", "equation": "(*Ge)₂GeH₂ → the surface without it + GeH₂(g)", "notation": "A star marks an atom that is bound to the rest of the solid, a dot a dangling bond, and (g) one molecule or atom in the gas.", "surface": "Ge(111), with one H on each top Ge atom. The surface had already been through (*Ge)₃GeH + H₂(g) → (*Ge)₂GeH₂ + *GeH. Each earlier step gave the lowest such product that a search found, whatever its barrier.", "series": [{"series": "A surface atom desorbs with its end groups (the atom's end groups: H₂; the atom's bonds to the solid: 2; the earlier steps: 1 × H₂; what leaves with it: H₂)", "what_changes": "the surface and its site", "here": "Ge(111), with one H on each top Ge atom; site 1; (*Ge)₂GeH₂"}], "method": {"slab": "The slab was cut from the bulk crystal, with 3 bilayers and an H-capped back. The lowest bilayer and its H are held. For this record DFT relaxed all but the 27 held atoms of the slab's 74 (Ge₅₄H₂₀), in a periodic cell of 12.00 by 12.00 Å at 120° (1.25 nm²) that is 25 Å high. The cell's sides and the held atoms' places were set beforehand, with our DFT code, another plane-wave PAW code.", "dft": "Plane-wave PAW DFT in VASP 6.6.1, with a cutoff of 500 eV, a 2×2 mesh of k-points shifted from Γ by 0.5 and 0.5 of a step, Gaussian smearing of 0.01 eV and a dipole correction. Each gas is one molecule in a box, at the same cutoff. The PAW datasets are VASP's Ge_GW, Ge_d and H_GW, whose projectors are applied in real space on slabs. Of an element's two, the one with the d shell as valence is for its atoms in the bonds that the search named, those that leave, those bound to N, O or F before the step, and a gas's. Structures were converged on r²SCAN+rVV10's own forces, to 0.045 eV/Å unless a doubt says otherwise, by our optimiser, in which a learned potential only chooses the next point. Each energy is then a single point from a fresh start, with its total moment held at a whole number. Where a closed shell on a slab had orbitals that polarise easily, or a narrow gap, a start with opposed moments was tried too, and a triplet if that won, if the gap was narrow or, in r²SCAN+rVV10, if one atom had filled and empty levels close together. A molecule with a small gap was tried at other total moments. Other methods began from r²SCAN+rVV10's moments, and on a slab kept an open shell's total. The lowest state is given, and that search can miss a lower one. The values in HSE06-D3(BJ), rev-vdW-DF2 and RPBE are such single points on r²SCAN+rVV10's structures, and not those methods' own minima or saddles. RPBE has no dispersion term, so can put a state that dispersion binds, as it does a large adsorbed molecule, far too high. Short launches in RPBE start each run, seed its spins, and print the charges of r²SCAN+rVV10's orbitals, which they then hold still. Their energies and forces, of which VASP can warn, aren't used. HSE06's exact exchange is on VASP's coarser grid (PRECFOCK = Fast), which by an estimate puts about 1% of such cases off by 0.02 to 0.05 eV, or over 10% of a small value.", "search": "Paths were searched with the potential PET-MAD (PET-MAD-S 1.6, learned from r²SCAN without spin), with D3(BJ) added. From 2 choices of reacting atoms it relaxed 80 poses with the bonds half made, tried to climb from 4 of them to saddles, and drove the bonds from 10 other starts, and found 10 paths, repeats included. The choices were of these sorts: directly; with its two neighbours drawn together. 2 of the lowest paths were then tried in DFT. The record gives the lowest, preferring those without side reactions. A lower path, or another reaction altogether, may exist. Beside those counts, a second search from 23 new starts, with another learned potential, offered DFT one further path. The lowest product was also sought by a second search, from new starts.", "zero_point_terms": "They are harmonic, from the vibrations of 15 atoms at and around the reacting bonds, with all the others held. DFT's are from central differences of 0.03 Å, which soften the turning of an X–H, so that a free H₂'s or HF's reads up to about 200i cm⁻¹. "}, "known_errors": ["Against seven measured activation energies of eliminations from silanes, halodisilanes and germanes in the gas, r²SCAN+rVV10 with zero-point terms was off by 0.18 eV on average (8%), and missed our mark on the changes between like reactions (0.28 eV off, or about 100% of their mean size). On those molecules ωB97M-V (7%) and CCSD(T) (5%) met our marks. Taking SiF₂, SiCl₂, GeCl₂ or GeBr₂ out of a whole dimer on a perfect (100) terrace needed about twice the energy that their measured desorption temperatures imply (2.1 eV or 93% more, for an assumed prefactor of 10¹⁴ per second), which missed our mark, so a real face probably loses them by another route. These checks, and any counts of repeated searches, are from calculations in our DFT code, another code. The quickest 26 of 28 steps that were searched afresh in both codes had the same sort of outcome, though in one a search found only a part of the path. Their r²SCAN+rVV10 barriers and other energies differed by a mean 0.018 eV (under 2%), and by at most 0.05 eV but for two reaction energies (0.13 and 0.28 eV), whose searches probably found different products. The other 2 weren't compared.", "In a random 44 steps with a whole barrier, a harder search from another seed moved that by a mean 0.04 eV (3%), and lowered no highest saddle by over 0.05 eV, but in two it found only a barrier 0.3 or 0.5 eV (5 or 48%) higher. Of eight with a partial or stray path, it lowered one by 1.05 eV (75% of those barriers' mean). Of 11 with no barrier, it gave a saddle in one. ", "Energies are electronic ones, extrapolated to no smearing, with no zero-point, thermal or entropy terms and no spin–orbit coupling. They hold for this slab and coverage, and the slab's size wasn't varied for this case.", "A surface that earlier steps prepared may not be in its lowest form. "], "doubts": ["Some of these results are doubtful; see the notes after them."], "reacting_bonds": {"mechanism_searched": "The reacting Ge atom and its H₂ are drawn away from every atom that holds them.", "site_and_mechanism": "directly", "bonds_to_break": ["Ge46–Ge37", "Ge46–Ge39"]}, "outcome": "No saddle was found. The atoms were dragged into the product's bonding, and fell out of it when they were let go. So as far as it was followed, the step needs only the rise to the products apart. The rest of the way to the gas wasn't calculated. The last earlier step costs about 1 eV or more in r²SCAN+rVV10, and the values here include the relief of any strain that it left.", "values": [{"quantity": "rise with no saddle", "definition": "The energy of the products apart less that of the surface before the step. r²SCAN+rVV10 found no saddle on the way. The other methods didn't test for one.", "eV": {"r²SCAN+rVV10": 3.45, "HSE06-D3(BJ)": 3.63, "rev-vdW-DF2": 2.78, "RPBE": 2.13}, "agreement": "The slab's 3 methods with dispersion span 0.85 eV, or 25% of r²SCAN+rVV10's value.", "zero_point_term_to_add_eV": {"r²SCAN+rVV10": -0.17}}, {"quantity": "reaction energy", "definition": "The energy of the products apart less that of the surface before the step. It's negative where the step releases energy. The surface after is the lowest of 2 relaxed forms.", "eV": {"r²SCAN+rVV10": 3.45, "HSE06-D3(BJ)": 3.63, "rev-vdW-DF2": 2.78, "RPBE": 2.13}, "agreement": "The slab's 3 methods with dispersion agree on the sign, and span 0.85 eV, or 25% of r²SCAN+rVV10's value. RPBE, without dispersion, has the same sign as r²SCAN+rVV10.", "zero_point_term_to_add_eV": {"r²SCAN+rVV10": -0.17}}], "notes": ["A separate search over sites and conformers found no product of this equation alone that lies more than 0.05 eV below this path's."], "states": {"about": "All of these are r²SCAN+rVV10's, unless a key names another method. An atom's number is its place in the cell, and a bonded neighbour is any atom within about 1.3 times the sum of the covalent radii, which at a saddle can be a mere contact. Energies count from the surface before the step, with any arriving gas far away. Stiff vibrations are the harmonic ones above 1300 cm⁻¹, of the atoms around the reacting bonds alone. A slab's gap and edges are those of the whole thin slab at its k-points, surface states and underside included, so they aren't the material's own. Those points omit Γ, so they can overstate even the slab's gap, and serve only to compare states. Where a molecule has no bound empty level, its LUMO is a state of its box. The dipole is the whole cell's, and is positive where its positive end is on top. Bader's charges are left out where their basins were doubtful, and on a slab with covalent bonds between like atoms, where their signs can mislead. Hirshfeld's are on another scale, and are usually several times smaller. ", "in_order": [{"state": "the surface before the step", "is": "a minimum", "energy_eV": 0.0, "lengths_Å": {"Ge46–Ge37": 2.45, "Ge46–Ge39": 2.45}, "stiff_vibrations_per_cm": [2016, 2059, 2062, 2066, 2071, 2072], "bonded_neighbours_Å": {"Ge37": "Ge52 2.43, Ge47 2.44, Ge46 2.45, Ge28 2.47", "Ge39": "Ge54 2.43, Ge48 2.44, Ge46 2.45, Ge30 2.48", "Ge46": "H73 1.54, H64 1.55, Ge39 2.45, Ge37 2.45"}, "hirshfeld_charges_e": {"Ge37": 0.01, "Ge39": 0.01, "Ge46": 0.12}, "gap_eV": {"r²SCAN+rVV10": 1.55, "HSE06-D3(BJ)": 1.88}, "band_edges_from_the_vacuum_eV": {"r²SCAN+rVV10": {"highest_filled": -4.74, "lowest_empty": -3.2}, "HSE06-D3(BJ)": {"highest_filled": -4.91, "lowest_empty": -3.03}}, "dipole_e_Å": -0.02}, {"state": "the path's start", "is": "a minimum", "energy_eV": 0.0, "lengths_Å": {"Ge46–Ge37": 2.45, "Ge46–Ge39": 2.45}}, {"state": "the path's end", "is": "no minimum, but the point to which the atoms were dragged", "energy_eV": 3.1, "lengths_Å": {"Ge46–Ge37": 4.28, "Ge46–Ge39": 3.96}}, {"state": "the surface after the step", "is": "a minimum", "stiff_vibrations_per_cm": [2054, 2059, 2061, 2068], "bonded_neighbours_Å": {"Ge37": "Ge52 2.44, Ge28 2.45, Ge47 2.50", "Ge39": "Ge54 2.43, Ge30 2.44, Ge48 2.48"}, "hirshfeld_charges_e": {"Ge37": 0.01, "Ge39": 0.03}, "gap_eV": {"r²SCAN+rVV10": 0.41, "HSE06-D3(BJ)": 0.59}, "band_edges_from_the_vacuum_eV": {"r²SCAN+rVV10": {"highest_filled": -4.77, "lowest_empty": -4.37}, "HSE06-D3(BJ)": {"highest_filled": -4.89, "lowest_empty": -4.3}}, "dipole_e_Å": -0.04}, {"state": "the leaving gas", "is": "a molecule of GeH₂", "stiff_vibrations_per_cm": [1906, 1918], "bonded_neighbours_Å": {"Ge46": "H64 1.59, H73 1.59"}, "hirshfeld_charges_e": {"Ge46": 0.23}, "homo_lumo_gap_eV": {"r²SCAN+rVV10": 2.45, "HSE06-D3(BJ)": 3.16}}]}, "structures": {"about": "Positions in Å of the reacting groups and the atoms that hold them, with the vacuum along +z. The minima and saddles are r²SCAN+rVV10's. The slab is periodic in its plane, so two bonded atoms may be printed a cell apart.", "the path's start": "Ge28 2.04 8.05 11.69; Ge30 3.99 4.67 11.69; Ge37 1.92 8.03 14.16; Ge39 3.91 4.57 14.16; Ge46 3.32 6.53 15.50; Ge47 1.95 10.36 14.88; Ge48 5.95 3.43 14.88; Ge52 -0.13 6.91 14.84; Ge54 1.92 3.35 14.84; H64 2.31 5.96 16.53; H73 4.44 7.18 16.33", "the surface after the step": "Ge28 2.01 8.06 11.66; Ge30 3.98 4.64 11.63; Ge37 2.15 7.87 14.10; Ge39 3.90 4.76 14.06; Ge47 2.07 10.25 14.84; Ge48 5.93 3.55 14.84; Ge52 0.03 6.92 14.83; Ge54 1.97 3.50 14.84"}, "notes_on_the_results": {"doubts": ["Another proposed path, which might be lower, came to nothing in DFT. What was to leave only moved into another bond."]}, "run_times": ["search for the lowest product with the learned potential PET-MAD and D3(BJ), 2 runs (74 atoms): 88 to 158 s each on 16 vCPUs (AMD EPYC).", "r²SCAN+rVV10 relaxation in VASP, with the learned potential PET-MAD choosing the steps (72 atoms): 3,072 s on 16 vCPUs (AMD EPYC).", "r²SCAN+rVV10 relaxation in VASP, with the learned potential PET-MAD choosing the steps, 6 runs (71 to 74 atoms): 368 to 1,047 s each on 32 vCPUs (AMD EPYC, Intel Xeon).", "r²SCAN+rVV10 single point in VASP, after a rough start in RPBE, 9 runs (71 to 74 atoms): 276 to 2,263 s each on 32 vCPUs (AMD EPYC, Intel Xeon).", "r²SCAN+rVV10 relaxation of a molecule in VASP, with the learned potential PET-MAD choosing the steps, 2 runs (2 to 3 atoms): 75 to 111 s each on 8 vCPUs (AMD EPYC).", "r²SCAN+rVV10 single point of a molecule in VASP, after a rough start in RPBE, 2 runs (2 to 3 atoms): 89 to 194 s each on 8 vCPUs (AMD EPYC).", "relaxations with the learned potential PET-MAD and D3(BJ) (74 atoms): 86 s on 8 vCPUs (AMD EPYC).", "search for the step's paths with the learned potential PET-MAD and D3(BJ) (74 atoms): 197 s on 16 vCPUs (Intel Xeon).", "starts for a second search with the learned potential PET-MAD and D3(BJ) (74 atoms): 179 s on 8 vCPUs (AMD EPYC).", "searches for saddles and their ends with a learned potential, and not DFT (74 atoms): 40 s on one shared H100.", "single points on a second search's paths with the learned potential PET-MAD and D3(BJ) (74 atoms): 30 s on 4 vCPUs (AMD EPYC).", "r²SCAN+rVV10 search for saddles and their ends in VASP, with the learned potential PET-MAD choosing the steps (74 atoms): 13,678 s on 32 vCPUs (Intel Xeon).", "first guesses at the step's saddles with the learned potential PET-MAD and D3(BJ) (74 atoms): 178 s on 16 vCPUs (AMD EPYC).", "relaxations with a learned potential, and not DFT (71 atoms): 2 s on one shared H100.", "checks of the proposed structures with the learned potential PET-MAD and D3(BJ) (74 atoms): 22 s on 8 vCPUs (AMD EPYC).", "rev-vdW-DF2 single point of a molecule in VASP, after a rough start in RPBE (3 atoms): 114 s on 8 vCPUs (AMD EPYC).", "RPBE single point of a molecule in VASP, after a rough start in RPBE (3 atoms): 73 s on 8 vCPUs (AMD EPYC).", "HSE06-D3(BJ) single point of a molecule in VASP, after a rough start in RPBE (3 atoms): 95 s on 8 vCPUs (AMD EPYC).", "rev-vdW-DF2 single point in VASP, after a rough start in RPBE, 2 runs (71 to 74 atoms): 300 to 2,853 s each on 16 vCPUs (AMD EPYC).", "RPBE single point in VASP, after a rough start in RPBE, 2 runs (71 to 74 atoms): 244 to 772 s each on 16 vCPUs (AMD EPYC, Intel Xeon).", "HSE06-D3(BJ) single point in VASP, after a rough start in RPBE, 2 runs (71 to 74 atoms): 1,204 to 2,081 s each on 32 vCPUs (AMD EPYC, Intel Xeon).", "r²SCAN+rVV10 force constants by finite differences in VASP, 2 runs (71 to 74 atoms): 7,213 to 9,572 s each on 32 vCPUs (Intel Xeon).", "r²SCAN+rVV10 force constants by finite differences in VASP (3 atoms): 535 s on 8 vCPUs (AMD EPYC)."]}